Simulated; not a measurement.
{"material": "amorphous Al₆₈Mg₂₃Si₉ oxide", "family": "silicate glasses and oxynitrides", "design": {"base": "Al", "second": "Mg", "second_percent": 23, "third": "Si", "third_percent": 9, "fourth": null, "fourth_percent": 0, "nitrogen": 0}, "nominal_atomic_percent": {"Al": 27.98, "Mg": 9.47, "O": 58.85, "Si": 3.7}, "method": "One cell of this glass, which learned potentials quenched from the melt and DFT then relaxed. One cell's values scatter about the glass's. Springs kept the hot anions from pairing. So fast a quench leaves more disorder than a real glass has, and the composition may really crystallise or unmix. VASP then calculated the cells in r²SCAN+rVV10 at one k-point, without spin. A learned potential proposes how the ions follow a strain or a field, and directions in which it slides are pinned. That can leave one cell's modulus a fifth too high. The moduli are Voigt's averages, an upper bound. Neighbours are counted within 1.32 times the cation's usual distance to its three nearest anions, and their means are over the cations. The mean bond length averages each kind of bond's median. The formation energy is from the elements' crystals and molecules, with no correction. The electrons' responses are plain r²SCAN's. The spectrum is of independent electrons on a finer mesh, with the empty bands raised by HSE06's shift. Tauc's line is fitted where α is 30,000 to 200,000 per cm, and no gap is given where it ends well below the cells' lowest transitions. The index is at 633 nm, from ε∞ in a finite field, with that spectrum's dispersion.", "check_against_measurements": {"summary": "Against measurements on dense films and bulk glasses of oxides and oxynitrides, this method's mean error, and its root-mean-square error in a change, were: density 1% low and 5% (45 cases); Young's modulus 18% low and 21% (29 cases); index 1% high and 3% (34 cases); dielectric constant κ 3% low and 37% (76 cases); Tauc gap 13% low and 23% (31 cases, and 1 with no value). Over amorphous materials of all sorts, they were 1% high and 2% for 50 bond lengths, and 1% high and 13% for 53 coordination numbers. No formation energy or thermal conductivity was compared.", "properties": {"density": {"bar": "met", "least_change_taken_as_resolved": "12%"}, "Young's modulus": {"bar": "missed, with an error in a change of 21% (23% among films), against a bar of 11% and 64% for predicting no change", "least_change_taken_as_resolved": "26%"}, "refractive index": {"bar": "missed, with an error in a change of 4.1% among films, against a bar of 3.5% and 19% for predicting no change", "least_change_taken_as_resolved": "7%"}, "dielectric constant κ": {"bar": "missed, with an error in a change of 37% (45% among films), against a bar of 15% and 90% for predicting no change", "least_change_taken_as_resolved": "45%"}, "Tauc gap": {"bar": "missed, with an error in a change of 23%, against a bar of 9% and 39% for predicting no change", "least_change_taken_as_resolved": "26%"}, "mean bond length": {"bar": "missed, with an error in a change of 2.7% among films, against a bar of 2% and 22% for predicting no change", "least_change_taken_as_resolved": "4%"}, "mean coordination number": {"bar": "missed, with an error in a change of 13% (15% among films), against a bar of 10% and 69% for predicting no change", "least_change_taken_as_resolved": "17%"}}}, "atoms_in_the_cell": {"Al": 28, "Mg": 9, "O": 59, "Si": 4}, "density_g_per_cm3": 3.052, "youngs_modulus_gpa": 135.132, "mean_coordination": 4.634, "mean_bond_length_angstrom": 1.847, "formation_energy_ev_per_atom": -3.149, "static_dielectric_constant": 7.98, "refractive_index": 1.652, "tauc_gap_ev": 5.517, "bulk_modulus_gpa": 103.568, "shear_modulus_gpa": 52.681, "electronic_dielectric_constant": 2.688, "hse06_gap_between_levels_at_gamma_ev": 5.284, "failures": [], "structure_from_the_learned_potential": {"cubic_cell_side_angstrom": 10.35, "positions_angstrom": {"Al": [[3.908, 6.228, 1.525], [2.831, 9.505, 4.608], [1.541, 1.824, 3.906], [8.177, 7.376, 5.181], [1.145, 6.399, 0.36], [3.66, 8.001, 6.991], [1.661, 1.924, 7.947], [1.533, 1.474, 0.699], [3.495, 3.32, 2.7], [4.735, 5.665, 4.407], [1.846, 8.036, 2.769], [4.239, 5.364, 7.113], [4.538, 0.618, 8.006], [9.363, 0.314, 7.78], [7.152, 4.783, 6.648], [5.209, 7.086, 9.721], [5.594, 1.264, 0.639], [5.843, 9.906, 5.496], [3.744, 9.639, 10.29], [8.155, 2.098, 10.202], [6.641, 6.346, 2.34], [4.977, 8.795, 2.523], [5.207, 1.393, 3.743], [2.022, 4.62, 5.277], [2.858, 4.054, 9.935], [7.261, 1.723, 6.808], [7.024, 9.158, 0.438], [9.292, 7.777, 9.367]], "Mg": [[7.114, 8.542, 7.55], [0.009, 4.44, 8.555], [0.228, 9.435, 0.752], [9.81, 10.139, 4.619], [9.782, 2.727, 5.716], [6.653, 3.693, 1.919], [8.708, 8.29, 2.457], [4.281, 2.756, 6.099], [1.631, 9.15, 8.576]], "O": [[1.674, 5.257, 9.488], [3.26, 4.711, 3.91], [9.106, 6.029, 9.323], [3.431, 4.384, 1.238], [4.29, 4.198, 8.911], [7.955, 6.856, 3.552], [0.7, 0.434, 8.213], [1.125, 3.249, 4.79], [4.476, 6.804, 8.137], [1.962, 2.531, 9.698], [8.518, 10.209, 2.954], [7.696, 5.25, 1.309], [10.055, 1.68, 3.623], [4.402, 1.017, 9.721], [9.838, 8.158, 5.387], [3.64, 9.329, 8.43], [5.073, 9.944, 1.136], [3.185, 9.216, 2.883], [8.752, 8.626, 0.463], [8.274, 1.515, 8.491], [5.479, 4.671, 5.953], [0.829, 5.84, 5.708], [5.713, 2.389, 7.72], [2.06, 10.171, 0.282], [0.296, 8.654, 2.479], [0.446, 3.02, 7.387], [5.476, 10.019, 3.723], [1.796, 8.003, 6.997], [6.502, 8.209, 9.379], [7.05, 8.659, 5.583], [10.22, 5.631, 1.235], [6.731, 4.733, 8.373], [2.199, 6.686, 1.748], [8.881, 0.79, 6.137], [7.983, 3.31, 6.247], [7.888, 6.328, 6.507], [8.122, 2.367, 1.812], [1.932, 7.909, 4.526], [5.446, 5.948, 0.684], [8.976, 8.945, 8.102], [1.514, 0.267, 4.745], [3.209, 1.483, 7.22], [3.641, 2.112, 4.202], [6.618, 8.15, 1.858], [6.361, 2.896, 10.272], [4.68, 7.011, 3.027], [5.186, 2.254, 2.176], [10.127, 1.041, 1.003], [5.936, 4.913, 3.263], [6.052, 1.472, 5.298], [3.953, 6.622, 5.782], [0.691, 7.904, 9.82], [7.209, 0.556, 0.298], [3.001, 4.222, 6.663], [6.08, 10.307, 7.29], [3.909, 7.857, 0.339], [9.161, 3.628, 10.041], [4.101, 9.324, 5.809], [2.119, 2.187, 2.207]], "Si": [[5.788, 3.559, 8.874], [0.922, 7.426, 5.718], [8.973, 5.11, 0.382], [9.127, 1.235, 2.378]]}}, "structure_relaxed_by_dft": {"cubic_cell_side_angstrom": 10.338, "positions_angstrom": {"Al": [[3.907, 6.209, 1.536], [2.838, 9.499, 4.596], [1.524, 1.824, 3.892], [8.175, 7.365, 5.184], [1.15, 6.397, 0.355], [3.656, 7.998, 6.989], [1.657, 1.929, 7.934], [1.533, 1.468, 0.697], [3.489, 3.321, 2.706], [4.724, 5.657, 4.407], [1.842, 8.022, 2.764], [4.227, 5.361, 7.107], [4.536, 0.628, 7.998], [9.352, 0.317, 7.768], [7.147, 4.781, 6.64], [5.206, 7.063, 9.715], [5.597, 1.261, 0.638], [5.839, 9.894, 5.493], [3.751, 9.623, 10.279], [8.147, 2.097, 10.182], [6.632, 6.331, 2.345], [4.978, 8.778, 2.523], [5.207, 1.396, 3.74], [2.008, 4.615, 5.268], [2.851, 4.045, 9.923], [7.255, 1.72, 6.802], [7.007, 9.152, 0.449], [9.273, 7.771, 9.354]], "Mg": [[7.101, 8.535, 7.546], [0.007, 4.452, 8.524], [0.222, 9.422, 0.752], [9.795, 10.129, 4.607], [9.765, 2.733, 5.701], [6.633, 3.692, 1.897], [8.694, 8.267, 2.453], [4.276, 2.756, 6.094], [1.636, 9.145, 8.579]], "O": [[1.673, 5.251, 9.475], [3.245, 4.718, 3.903], [9.095, 6.023, 9.304], [3.427, 4.371, 1.238], [4.28, 4.192, 8.899], [7.945, 6.837, 3.559], [0.7, 0.437, 8.205], [1.12, 3.243, 4.778], [4.459, 6.793, 8.137], [1.965, 2.521, 9.685], [8.495, 10.191, 2.939], [7.689, 5.243, 1.312], [10.036, 1.67, 3.617], [4.399, 1.013, 9.714], [9.825, 8.159, 5.381], [3.644, 9.318, 8.42], [5.094, 9.915, 1.124], [3.189, 9.193, 2.871], [8.738, 8.615, 0.465], [8.258, 1.517, 8.473], [5.473, 4.671, 5.948], [0.822, 5.836, 5.716], [5.699, 2.384, 7.708], [2.062, 10.155, 0.283], [0.292, 8.642, 2.478], [0.44, 3.019, 7.372], [5.462, 10.007, 3.722], [1.79, 8.003, 6.997], [6.495, 8.194, 9.375], [7.041, 8.643, 5.577], [10.21, 5.636, 1.233], [6.726, 4.731, 8.364], [2.201, 6.672, 1.747], [8.869, 0.789, 6.125], [7.969, 3.306, 6.235], [7.89, 6.324, 6.516], [8.106, 2.372, 1.802], [1.931, 7.905, 4.52], [5.444, 5.929, 0.692], [8.959, 8.941, 8.094], [1.515, 0.268, 4.728], [3.204, 1.485, 7.21], [3.653, 2.135, 4.199], [6.617, 8.129, 1.863], [6.353, 2.89, 10.255], [4.692, 7.002, 3.031], [5.182, 2.238, 2.165], [10.118, 1.037, 1.0], [5.91, 4.891, 3.253], [6.047, 1.467, 5.298], [3.957, 6.625, 5.778], [0.686, 7.897, 9.808], [7.213, 0.558, 0.296], [2.994, 4.22, 6.648], [6.075, 10.296, 7.286], [3.906, 7.841, 0.338], [9.155, 3.621, 10.027], [4.098, 9.315, 5.805], [2.122, 2.173, 2.204]], "Si": [[5.781, 3.556, 8.862], [0.921, 7.426, 5.715], [8.965, 5.103, 0.379], [9.106, 1.235, 2.368]]}}, "run_times": ["melt and quench on the learned potential PET-MAD-S 1.6 (with VASP's single points, to correct its pressure), 6 runs (99 to 102 atoms): 5,432 to 6,591 s each on 4 vCPUs (AMD EPYC).", "r²SCAN+rVV10 relaxation in VASP, 6 runs (99 to 102 atoms): 184 to 314 s each on 16 vCPUs (AMD EPYC).", "r²SCAN response to a field in VASP, 4 runs (99 to 102 atoms): 720 to 1,007 s each on 16 vCPUs (AMD EPYC).", "r²SCAN+rVV10 force constants in VASP, 4 runs (99 to 102 atoms): 341 to 611 s each on 16 vCPUs (AMD EPYC).", "r²SCAN+rVV10 elastic constants in VASP, 6 runs (99 to 102 atoms): 619 to 998 s each on 16 vCPUs (AMD EPYC).", "HSE06 levels in VASP, 4 runs (99 to 102 atoms): 85 to 143 s each on 16 vCPUs (AMD EPYC, Intel Xeon).", "r²SCAN optical spectrum in VASP, 4 runs (99 to 102 atoms): 300 to 594 s each on 16 vCPUs (AMD EPYC)."]}